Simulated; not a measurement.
{"formula": "In2ZrBr2Cl4", "space_group": "C2/m", "property": "orbital make-up of the electronic states", "method": {"name": "r²SCAN+rVV10, with Löwdin's projections of the states", "program": "our DFT code", "known_error": "In our tests on 61 crystals, our DFT code and VASP agreed within 0.05 eV on a centre and 1 point on a share nine times in ten, but another choice of orbitals often changes a share by 10 to 60% of itself, and typically moves a centre by 0.1 eV, or by 0.3 for an early metal's d and 0.7 for a metal's p."}, "notes": ["Our DFT code projects the states on free atoms' orbitals, made orthogonal by Löwdin's method, and our own script averages over energy, so counts and shares are approximate.", "A shell's centre is the mean energy of the middle 80% of its filled states, over all its element's atoms, and its marks are the means around their 10% and 90% points. Its count includes its share of the bonds, so a formally empty shell has one too.", "Energies are from the valence-band top, and states are counted down to −17 eV. A shell may have gaps between its marks, so its centre is a mean and needn't be a level. Weight in a distant band can pull a mark far out, and the centre too.", "The shares of the highest filled and the lowest empty state are means over any states that are degenerate with them. Those within 0.3 eV can differ, since a flatter band nearby can outweigh that state.", "The rest of the states lies in shells that aren't named, such as most elements' outer s, or in no orbital, as between the atoms. Most metals' empty p shells aren't projected on, so their neighbours' counts and shares take in part of that weight.", "These states are calculated without spin–orbit coupling, which would split Br 4p and In 5p.", "The remaining notes are on the crystal's structure and ground state.", "The gap of a halide in r²SCAN+rVV10 is typically 25 to 35% too narrow, by our tests."], "caution": "The crystal's structure or ground state is in some doubt; see the notes after the results.", "structure": {"cell": {"a": 12.674, "b": 6.998, "c": 7.135, "beta": 124.99}, "sites": [["In", "4i", 0.2435, 0, 0.7719], ["Zr", "2a", 0, 0, 0], ["Br", "4i", 0.2508, 0, 0.3134], ["Cl", "8j", 0.0294, 0.2469, 0.7876]], "relaxed_in": "r²SCAN+rVV10", "starting_structure": "a calculated one from the Alexandria database"}, "values": {"filled_shells": {"In 5s": {"electrons_per_atom": 2.0, "centre_eV": -2.02, "lower_mark_eV": -4.4, "upper_mark_eV": -0.4}, "In 5p": {"electrons_per_atom": 0.7, "centre_eV": null, "lower_mark_eV": null, "upper_mark_eV": -1.7}, "Zr 4d": {"electrons_per_atom": 2.4, "centre_eV": null, "lower_mark_eV": null, "upper_mark_eV": -2.1}, "Br 4p": {"electrons_per_atom": 5.3, "centre_eV": -2.14, "lower_mark_eV": -3.7, "upper_mark_eV": -0.9}, "Cl 3p": {"electrons_per_atom": 5.4, "centre_eV": -2.72, "lower_mark_eV": -4.1, "upper_mark_eV": -1.4}}, "shares_within_0.3_eV_of_the_valence_band_top_percent": {"In 5s": 49, "Br 4p": 29, "Cl 3p": 19, "Zr 4d": 1, "In 5p": 1, "the rest": 1}, "shares_within_0.3_eV_of_the_conduction_band_bottom_percent": {"Zr 4d": 76, "In 5p": 8, "Cl 3p": 8, "Br 4p": 5, "the rest": 3}, "shares_of_the_highest_filled_state_percent": {"In 5s": 50, "Br 4p": 30, "Cl 3p": 18, "the rest": 1}, "shares_of_the_lowest_empty_state_percent": {"Zr 4d": 81, "In 5p": 9, "Cl 3p": 5, "Br 4p": 2, "the rest": 3}}, "ground_state": {"method": "r²SCAN+rVV10", "program": "our DFT code", "energy_above_hull_meV_per_atom": 4, "magnetic_order": "none"}, "notes_on_the_results": {"notes": ["Part of In 5p lies far down, among the s bands, which pull its lower mark down to −14.9 eV, and can pull its centre too, which comes out at −5.12 eV, so neither is given as a value.", "Part of Zr 4d lies far down, among the s bands, which pull its lower mark down to −12.2 eV, and can pull its centre too, which comes out at −4.07 eV, so neither is given as a value.", "The remaining notes are on the crystal's structure and ground state.", "The crystal's relaxation moved far from the starting structure."]}, "run_times": {"this_property": ["Our DFT code, r²SCAN+rVV10 single point with density of states (9 atoms, 5×5×5 k-mesh, 1,210-point k-mesh for the density of states): 48 s on 16 vCPUs (Intel Xeon)."]}}